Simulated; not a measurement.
{"formula": "Fe3O3(PO4)", "space_group": "R3m", "property": "band gap and magnetic moments under pressure", "method": {"name": "r²SCAN+U (U = 2.5 eV on Fe), from cells of slightly less and more volume with the shape and atoms relaxed, at 0 K", "program": "dft", "known_error": "In our tests of r²SCAN on nine mostly stiff crystals without moments, the gap's dE/d ln V was on average 1.0 eV from the measured one and its dE/dP 7 meV per GPa, though a soft crystal's error per GPa can be many times that, and those tests say nothing of a magnet's slopes."}, "notes": ["The remaining notes are on the crystal's structure and ground state.", "In our tests on oxides, the gap in r²SCAN with a U missed measured ones by 0.5 eV on average, and was about as often too wide as too narrow.", "r²SCAN+U can choose the wrong magnetic order, or give one to a crystal that really has none."], "caution": "Some of these results are doubtful; see the notes after them.", "structure": {"cell": {"a": 8.03, "c": 6.871}, "sites": [["Fe", "9b", 0.1298, 0.8702, 0], ["P", "3a", 0, 0, 0.5922], ["O", "3a", 0, 0, 0.8223], ["O", "9b", 0.2066, 0.7934, 0.7745], ["O", "9b", 0.2283, 0.7717, 0.1966]], "relaxed_in": "r²SCAN+U (U = 2.5 eV on Fe)", "starting_structure": "a measured one from the Crystallography Open Database"}, "values": {"gap_slope_with_pressure_meV_per_GPa": null, "gap_slope_with_log_volume_eV": null, "least_direct_gap_slope_with_log_volume_eV": null, "log_moment_slope_with_log_volume": 0.13, "hydrostatic_bulk_modulus_GPa": 153}, "ground_state": {"method": "r²SCAN+U", "program": "dft", "energy_above_hull_meV_per_atom": 6, "band_gap_eV": 2.76, "magnetic_order": "antiferromagnetic"}, "notes_on_the_results": {"notes": ["With 2% less and more volume (steps of 0.02 in ln V), and the shape and atoms relaxed, in the same magnetic order, the pressure changes by +3.18 and −2.95 GPa, which is a bulk modulus of 153 GPa. Each 1% of volume changes a by 0.41% and c by 0.18%.", "The r²SCAN+U gap changes by +8 meV when squeezed and by −16 meV when stretched. Those make no single slope. The squeezed side alone gives a dE/d ln V of −0.40 eV and the stretched side −0.80, and neither counts as a result.", "The least direct gap changes by +8 meV when squeezed and by −16 meV when stretched. Those make no single slope. The squeezed side alone gives a dE/d ln V of −0.40 eV and the stretched side −0.80, and neither counts as a result.", "The integral of the spin density's size, which is 1.26 μB per atom, changes by −0.26% when squeezed and by +0.25% when stretched, so d ln m/d ln V is 0.13."]}, "run_times": {"this_property": ["r²SCAN+U relaxation in a fixed cell, 5 runs (22 atoms, 175 k-points, spin-polarised): from 15 s (2 steps) to 30 s (5 steps) on 16 vCPUs (AMD EPYC), summing to 1.9 min.", "r²SCAN+U single point with band energies, 3 runs (22 atoms, 175 k-points, bands at 25 k-points, spin-polarised): 16 to 24 s each on 16 vCPUs (AMD EPYC), summing to 60 s.", "Together these used 46 vCPU-minutes."]}}